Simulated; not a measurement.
{"formula": "Mn2ZrGe4O12", "space_group": "P4/nbm", "property": "magnetocrystalline anisotropy and orbital moments", "method": {"name": "r²SCAN with spin–orbit coupling, by second variation with a local stand-in for r²SCAN's exchange–correlation kernel in the spins' response", "program": "dft", "known_error": "On insulators with first-row d³ or high-spin d⁵ ions in our tests, it missed the measured anisotropy by up to 0.35 meV per magnetic atom."}, "notes": ["These values belong to the calculated collinear order, which may well not be the real one, and another order would have others.", "In the calculated order, spins are opposed in all of the Mn–Mn pairs at 4.84 Å and in none at 4.87 Å. The real crystal's pattern can be another.", "Spin–orbit coupling is added to the collinear state by second variation. In r²SCAN the spin moments within atomic spheres are Mn ±4.18 μB. This calculation leaves out the U, so its moments and gap differ from the ground state's. Without spin–orbit coupling, and on a rough k-mesh, the gap is about 1.8 eV.", "The finest k-mesh has 360 points, with 244 empty bands and a smearing of 0.05 eV.", "The anisotropy is for 0 K, and includes the dipolar energy.", "The remaining notes are on the crystal's structure and ground state.", "In our tests on oxides of divalent Mn or Ni, the gap in r²SCAN with a U was mostly too narrow, by up to 1.8 eV.", "r²SCAN+U can choose the wrong magnetic order, or give one to a crystal that really has none."], "caution": "Some of these results are doubtful; see the notes after them.", "structure": {"origin_choice": 2, "cell": {"a": 9.684, "c": 4.866}, "sites": [["Mn", "4e", 0, 0, 0], ["Zr", "2a", 0.25, 0.25, 0], ["Ge", "8l", 0.5165, 0.25, 0.5], ["O", "8m", 0.1264, 0.8736, 0.3361], ["O", "16n", 0.073, 0.1683, 0.2374]], "relaxed_in": "r²SCAN+U (U = 1.7 eV on Mn)", "starting_structure": "a calculated one from the Open Quantum Materials Database"}, "values": {"anisotropy_constant_MJ_per_m3": 0.076, "anisotropy_energy_meV_per_magnetic_atom": 0.054, "easy_axis": "c", "direction_is_clear_of_the_known_error": false}, "ground_state": {"method": "r²SCAN+U", "program": "dft", "energy_above_hull_meV_per_atom": 0, "magnetic_order": "antiferromagnetic"}, "notes_on_the_results": {"notes": ["The easy axis comes out as c. Spins at right angles to it, along a, cost 0.054 meV per magnetic atom more, so K = 0.076 MJ/m³. In our tests on insulators semilocal functionals have missed by as much as this K, so which direction is easiest is in some doubt.", "In meV per magnetic atom, the energy along a less that along c is made of +0.011 from spin–orbit coupling in second variation and +0.043 from the dipolar fields of every atom's moment, an anion's too (without a sample's shape). Half the change in each element's spin–orbit energy is Mn +0.014, Zr −0.001, Ge +0.000, O −0.001. That splits what two elements cause together equally between them, and would add up to the first part if second order were exact.", "Orbital moments within atomic spheres are all under 0.002 μB."]}, "run_times": {"this_property": ["r²SCAN single point with force-theorem magnetic anisotropy, 2 runs (38 atoms, 45 k-points, spin-polarised): 92 s and 6.0 min (360-point k-mesh for the non-self-consistent bands) on 16 vCPUs (AMD EPYC).", "pymatgen, Ewald sums of magnetic dipoles: 1 s on 4 vCPUs (AMD EPYC).", "Together these used 2.0 vCPU-hours."]}}